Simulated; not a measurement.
{"formula": "Y5In2Ga2", "space_group": "Cmce", "property": "optical response and colour of a metal", "method": {"name": "r²SCAN", "program": "dft", "known_error": "In our tests on 21 metals, its reflectance near 633 nm missed the measured one by 4 percentage points in the median, but by 19 to 28 in copper, TiN and AuAl₂, and in an earlier test by 38 in VN."}, "notes": ["The spectrum is that of independent particles, without local fields or spin–orbit coupling. The free electrons' damping isn't calculated, but taken as 0.1 eV. The transitions between bands are smeared by 0.1 eV, and their lifetimes, which would smooth peaks and dips, are left out.", "A reflectance is a flat surface's at normal incidence, and the colour is that of its mirror reflection in daylight. They and ε are means over polarisations. The film is free-standing and has that mean ε, and the sunlight is AM1.5G. The sphere is far smaller than the wavelength, and a value for a range is a mean over photon energy.", "The lowest plasmon is taken as the first energy at which ε₁ rises through zero with an ε₂ under 2, or under 5 if that zero is sharp. The strongest peak of energy loss can lie far higher. Over 8 eV ε₁ often grazes zero, so the plasmon can be many eV wide, and another zero could have counted. Its energy hasn't been tested against measurement."], "values": {"unscreened_plasma_energy_of_free_electrons_eV": 1.95, "least_unscreened_plasma_energy_over_polarisations_eV": 1.64, "polarisation_of_plasmon_and_onset": "along b", "lowest_plasmon_eV": 12.89, "interband_onset_eV": null, "reflectance_percent": {"450 nm": 44, "550 nm": 48, "633 nm": 54, "650 nm": 56}, "permittivity_at_633_nm": {"ε1": -3.7, "ε2": 13}, "interband_ε2": {"0.5 eV": 61, "0.75 eV": 41, "1 eV": 33, "1.25 eV": 32, "1.5 eV": 24, "2 eV": 12, "3 eV": 8.9, "5 eV": 8.2}, "plasmonic_quality_−ε1/ε2_at_633_nm": 0.29, "colour_CIELAB": {"L*": 75, "a*": 2, "b*": 6, "C*": 7}, "sunlight_absorbed_by_an_opaque_piece_percent": 45, "daylight_through_a_10_nm_film_percent": 37, "width_of_hyperbolic_range_eV": 0.0, "absorption_of_a_small_sphere_in_water_um2_per_um3": {"400 to 700 nm": 23, "700 to 1350 nm": 5.5}, "mean_interband_ε2_from_800_to_2500_nm": 36}, "structure": {"cell": {"a": 15.933, "b": 7.886, "c": 7.67}, "sites": [["Y", "4a", 0, 0, 0], ["Y", "16g", 0.1302, 0.1859, 0.3229], ["In", "8d", 0.2183, 0, 0], ["Ga", "8f", 0, 0.1166, 0.6193]], "relaxed_in": "r²SCAN", "starting_structure": "a calculated one from the Alexandria database"}, "ground_state": {"method": "r²SCAN", "program": "dft", "energy_above_hull_meV_per_atom": 60, "magnetic_order": "none"}, "notes_on_the_results": {"notes": ["The free electrons' plasma energy is 1.95 eV (1.6 along a, 2.2 along b and 1.9 along c). The plasmon is given for light polarised along b, where the crystal conducts best. That polarisation's ε₁ first rises through zero at 0.78 eV, but with an ε₂ of 36 that is too damped to count as a plasmon. The lowest zero that is sharp, or has little loss, is the plasmon at 12.89 eV.", "Up to 8 eV, the mean ε₂ of the transitions between bands has a local peak of 8.3 at 5.2 eV. For light polarised along b, the ε₂ of the transitions between bands is already over 1 at 0.3 eV, the lowest energy that is looked at, so no onset is given. A clear window, in which it stays under 1 just above the plasmon, is looked for only where the plasmon lies under 5 eV.", "At 633 nm, by axis, ε is 0.97 + 14i along a, −4.6 + 13i along b and −7.3 + 11i along c. Depending on the polarisation, it reflects 46% along a, 55% along b and 61% along c, a contrast of 15 points.", "The absorption of a small sphere of it in water has no strong, clear peak between 0.5 and 5 eV, but rises to 53 μm² per μm³ by 5 eV. The sphere's plasmon needs ε₁ near −3.5 and a small ε₂.", "From 0.93 eV to 4.14 eV, ε₁ is negative for one polarisation and positive for another, and that is the widest of several such stretches. But to count as hyperbolic it has to be larger in size than ε₂ in both, and no such range is 0.05 eV wide. Within that stretch it comes nearest at 2.56 eV, where ε is 3.0 + 11i along a, −0.67 + 10i along b and −2.8 + 7.9i along c."]}, "run_times": {"this_property": ["r²SCAN single point with independent-particle optics (18 atoms, 128 k-points, 64-point k-mesh for the optics, 290 bands, k·p interpolation between the k-points): 52 s on 16 vCPUs (AMD EPYC)."]}}